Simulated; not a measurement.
{"material": "amorphous Al₀.₅Si₀.₅O₁.₀₇N₀.₄₆ on Ga₂AsP", "family": "amorphous insulators on silicon, germanium and other cubic channels", "design": {"channel": "Ga2AsP", "host": "Si", "guest": "Al", "share": 0.5, "nitrogen": 0.3}, "what": "one cell of amorphous Al₀.₅Si₀.₅O₁.₀₇N₀.₄₆", "formula": "Al25N23O53Si25", "method": "Quenched from the melt with the learned potential PET-MAD, which also gave the vibrations, and relaxed with its cell in r²SCAN (our DFT code). The gap with vibrations is from one snapshot, so its difference from the gap at rest is noisy. A gap is at Γ. It passes over one filled level for every 20 anions, and up to as many empty ones that are spread over fewer than ten atoms. The optical permittivity is from r²SCAN in VASP.", "check_against_measurements": {"summary": "This method failed its check, against internal photoemission from one group on 12 channels and photoemission from seven groups on silicon. Between channels, a change in the insulator's conduction edge over the channel's valence edge was 0.68 eV off (root mean square), where 0.5 was allowed and predicting no change gives 0.70. A change of insulator was 0.69 eV off for electrons, against 0.64, and 0.87 for holes, against 0.92. Without silica, both were about twice as far off as predicting no change. Against internal photoemission, the conduction edges of insulators other than silica lay 0.5 eV too low on silicon, on average, and 0.5 eV too high on germanium. Barriers for holes were 0.7 eV too high on average, and Al₂O₃'s and HfO₂'s on silicon 0.9 to 2.3 eV too high. Nine of the alloy channels weren't compared, SiGe among them. The channel's gap, which the barrier for electrons subtracts, is unchecked, as are the density, the permittivity and the bonds.", "properties": {}}, "caveats": ["By our own rule, a cell is partly crystallised if its cations' strongest Bragg peak is over half a perfect crystal's. Glassy ones have 0.15 to 0.4 of it, and some lie between.", "The hybrid's gaps of these glasses can miss those of real films by about 2 eV either way. Silica's is 9.9 eV against a measured 8.9 (Afanas'ev and Stesmans, 2000)."], "quench_ps": 13.8, "partly_crystallised": false, "density_g_cm3": 2.582, "optical_permittivity_zz": 2.757, "gap_ev": {"r2scan": 4.13, "hse06": 5.066, "dielectric_dependent_pbe0": 6.836, "dielectric_dependent_pbe0_with_vibrations": 6.613}, "cations": {"Al": {"anions_around": 4.24, "median_bond_angstrom": 1.831}, "Si": {"anions_around": 4.0, "median_bond_angstrom": 1.678}}, "largest_force_left_ev_angstrom": 0.042, "structure_from_learned_potential": {"lattice_angstrom": [[11.825, 0.0, 0.0], [0.0, 11.825, 0.0], [0.0, 0.0, 11.825]], "sites_fractional": [["Al", 0.5162, 0.7041, 0.0734], ["Si", 0.6651, 0.3749, 0.2243], ["O", 0.7812, 0.433, 0.271], ["O", 0.967, 0.7028, 0.5466], ["Si", 0.072, 0.5285, 0.7449], ["Al", 0.4142, 0.1642, 0.4971], ["O", 0.6735, 0.243, 0.834], ["Al", 0.8033, 0.1606, 0.1708], ["Si", 0.6862, 0.6203, 0.6946], ["O", 0.5839, 0.6837, 0.6331], ["N", 0.4719, 0.2507, 0.7904], ["N", 0.1367, 0.9798, 0.8628], ["Si", 0.1506, 0.7592, 0.2799], ["O", 0.8542, 0.2684, 0.9712], ["Al", 0.2592, 0.7349, 0.6585], ["N", 0.5339, 0.8937, 0.5698], ["Al", 0.2937, 0.1687, 0.3165], ["O", 0.2299, 0.0548, 0.2448], ["Al", 0.5056, 0.409, 0.7562], ["O", 0.2902, 0.829, 0.9372], ["O", 0.9709, 0.5588, 0.841], ["N", 0.3778, 0.6591, 0.1225], ["Si", 0.4757, 0.7714, 0.6137], ["O", 0.039, 0.7022, 0.2162], ["N", 0.4275, 0.8354, 0.3457], ["O", 0.0238, 0.0666, 0.342], ["N", 0.3867, 0.2259, 0.2006], ["Si", 0.3719, 0.7083, 0.3986], ["Al", 0.5456, 0.2534, 0.9255], ["O", 0.6175, 0.0894, 0.6808], ["O", 0.9143, 0.625, 0.0299], ["Si", 0.1842, 0.9849, 0.1363], ["O", 0.5931, 0.8642, 0.7914], ["N", 0.371, 0.0497, 0.4009], ["O", 0.2372, 0.218, 0.8218], ["Al", 0.0439, 0.0668, 0.9473], ["Al", 0.831, 0.5966, 0.9052], ["O", 0.0695, 0.0336, 0.0897], ["N", 0.5676, 0.3572, 0.3356], ["Al", 0.0339, 0.2076, 0.286], ["O", 0.9954, 0.0171, 0.7024], ["N", 0.1876, 0.6096, 0.7214], ["Al", 0.6369, 0.9453, 0.6724], ["Si", 0.5905, 0.2132, 0.7164], ["Si", 0.9687, 0.2902, 0.0358], ["O", 0.0019, 0.5019, 0.6311], ["O", 0.8487, 0.1075, 0.5516], ["Al", 0.2676, 0.3283, 0.1603], ["O", 0.4459, 0.9714, 0.1819], ["Al", 0.8413, 0.1951, 0.4389], ["N", 0.6271, 0.6341, 0.9863], ["Si", 0.9993, 0.7181, 0.0867], ["O", 0.7858, 0.0065, 0.1314], ["O", 0.5463, 0.4085, 0.9238], ["N", 0.7891, 0.9172, 0.6745], ["N", 0.3451, 0.4398, 0.235], ["Si", 0.8546, 0.3983, 0.3823], ["O", 0.7593, 0.4648, 0.9338], ["Si", 0.0531, 0.8117, 0.5334], ["O", 0.8353, 0.3623, 0.7255], ["Al", 0.0527, 0.5314, 0.9686], ["O", 0.5084, 0.8112, 0.9673], ["N", 0.9449, 0.2901, 0.3754], ["O", 0.7845, 0.5634, 0.6028], ["Al", 0.3233, 0.9426, 0.293], ["Al", 0.643, 0.7696, 0.9041], ["O", 0.5627, 0.1689, 0.463], ["Si", 0.9897, 0.9395, 0.3741], ["Al", 0.4905, 0.9548, 0.441], ["O", 0.3766, 0.4724, 0.7424], ["O", 0.962, 0.9243, 0.5166], ["O", 0.3495, 0.152, 0.6204], ["O", 0.3101, 0.5926, 0.9182], ["N", 0.3622, 0.72, 0.5387], ["O", 0.8736, 0.8962, 0.3193], ["O", 0.6983, 0.2584, 0.1606], ["N", 0.5927, 0.325, 0.6171], ["O", 0.6153, 0.9458, 0.3247], ["N", 0.7574, 0.6895, 0.7995], ["O", 0.9761, 0.8217, 0.8083], ["N", 0.2118, 0.8567, 0.1915], ["O", 0.0641, 0.2251, 0.9512], ["Si", 0.6126, 0.2967, 0.468], ["Si", 0.2699, 0.9637, 0.9102], ["N", 0.3768, 0.0072, 0.8312], ["Si", 0.1804, 0.3049, 0.903], ["Si", 0.6313, 0.4953, 0.994], ["Si", 0.4283, 0.3367, 0.2955], ["O", 0.906, 0.5166, 0.431], ["O", 0.7872, 0.1174, 0.317], ["O", 0.5223, 0.1479, 0.017], ["Si", 0.9183, 0.5757, 0.5519], ["Si", 0.8877, 0.9991, 0.6195], ["O", 0.1164, 0.6654, 0.0183], ["O", 0.2824, 0.0302, 0.0402], ["O", 0.0159, 0.4152, 0.0528], ["O", 0.7679, 0.8589, 0.9405], ["O", 0.3615, 0.2797, 0.4088], ["O", 0.5942, 0.7842, 0.1739], ["O", 0.9421, 0.8415, 0.0725], ["O", 0.4504, 0.6088, 0.3419], ["O", 0.6359, 0.4969, 0.7313], ["Al", 0.7895, 0.3322, 0.8576], ["Al", 0.4486, 0.8707, 0.8428], ["O", 0.1706, 0.2578, 0.2585], ["N", 0.1382, 0.839, 0.645], ["Si", 0.0687, 0.9104, 0.7563], ["N", 0.1477, 0.4406, 0.8462], ["Al", 0.3554, 0.1479, 0.7632], ["O", 0.9476, 0.2158, 0.153], ["Al", 0.4228, 0.1034, 0.1085], ["Al", 0.735, 0.401, 0.6284], ["Si", 0.2733, 0.5292, 0.8071], ["Al", 0.7566, 0.974, 0.2847], ["N", 0.7563, 0.3325, 0.4765], ["N", 0.251, 0.6653, 0.3233], ["O", 0.2425, 0.3351, 0.0189], ["O", 0.3939, 0.7766, 0.7327], ["O", 0.6152, 0.4549, 0.1252], ["Al", 0.2759, 0.7, 0.0125], ["N", 0.0932, 0.8349, 0.3938], ["Si", 0.85, 0.9339, 0.0241], ["O", 0.902, 0.0303, 0.9454], ["Si", 0.525, 0.8727, 0.2438], ["Al", 0.8311, 0.8305, 0.7918], ["Si", 0.3536, 0.5837, 0.2412]]}, "structure_after_r2scan": {"lattice_angstrom": [[11.798, -0.285, 0.006], [-0.285, 11.569, 0.133], [0.006, 0.133, 12.006]], "sites_fractional": [["Al", 0.5055, 0.7065, 0.0672], ["Si", 0.6778, 0.38, 0.2238], ["O", 0.7949, 0.4434, 0.2684], ["O", 0.9618, 0.7128, 0.549], ["Si", 0.0703, 0.5278, 0.7516], ["Al", 0.4109, 0.1602, 0.491], ["O", 0.6728, 0.2449, 0.8294], ["Al", 0.8046, 0.164, 0.1662], ["Si", 0.6798, 0.6123, 0.6992], ["O", 0.5822, 0.6797, 0.6348], ["N", 0.4717, 0.262, 0.7889], ["N", 0.1369, 0.9768, 0.8644], ["Si", 0.1388, 0.7491, 0.2826], ["O", 0.8626, 0.2809, 0.962], ["Al", 0.2603, 0.7396, 0.6623], ["N", 0.5394, 0.8944, 0.5632], ["Al", 0.2962, 0.1602, 0.3071], ["O", 0.2284, 0.0372, 0.2446], ["Al", 0.4968, 0.4229, 0.8021], ["O", 0.2852, 0.8244, 0.9401], ["O", 0.9817, 0.5607, 0.8569], ["N", 0.3682, 0.6625, 0.1259], ["Si", 0.4776, 0.7694, 0.612], ["O", 0.0162, 0.6963, 0.231], ["N", 0.4261, 0.829, 0.3495], ["O", 0.0235, 0.0728, 0.3369], ["N", 0.3956, 0.2192, 0.1928], ["Si", 0.3635, 0.7003, 0.4045], ["Al", 0.5508, 0.2401, 0.9221], ["O", 0.6026, 0.092, 0.6882], ["O", 0.8801, 0.6341, 0.0412], ["Si", 0.1856, 0.9749, 0.1321], ["O", 0.5962, 0.8637, 0.786], ["N", 0.368, 0.0436, 0.3987], ["O", 0.2339, 0.2086, 0.8137], ["Al", 0.0462, 0.0623, 0.9482], ["Al", 0.8403, 0.6002, 0.905], ["O", 0.0745, 0.0295, 0.0879], ["N", 0.5785, 0.3492, 0.3307], ["Al", 0.0403, 0.214, 0.2731], ["O", 0.0053, 0.023, 0.698], ["N", 0.1885, 0.6169, 0.7364], ["Al", 0.6391, 0.9515, 0.6682], ["Si", 0.5869, 0.2233, 0.7105], ["Si", 0.9766, 0.2957, 0.0288], ["O", 0.998, 0.513, 0.6396], ["O", 0.8637, 0.1159, 0.5454], ["Al", 0.2825, 0.3218, 0.1431], ["O", 0.4426, 0.9627, 0.1842], ["Al", 0.8582, 0.1956, 0.4263], ["N", 0.6026, 0.6308, 0.9774], ["Si", 0.9716, 0.7172, 0.1032], ["O", 0.7794, 0.008, 0.1294], ["O", 0.546, 0.3946, 0.9467], ["N", 0.7912, 0.927, 0.6722], ["N", 0.3562, 0.4351, 0.2241], ["Si", 0.8685, 0.4042, 0.3756], ["O", 0.7546, 0.4693, 0.9327], ["Si", 0.0578, 0.8196, 0.5329], ["O", 0.8362, 0.3674, 0.722], ["Al", 0.0835, 0.5427, 0.9748], ["O", 0.5086, 0.8202, 0.9644], ["N", 0.9602, 0.3007, 0.3615], ["O", 0.7777, 0.5586, 0.603], ["Al", 0.3237, 0.9333, 0.2973], ["Al", 0.6377, 0.7669, 0.9001], ["O", 0.5629, 0.1507, 0.456], ["Si", 0.9903, 0.9418, 0.3725], ["Al", 0.5012, 0.9652, 0.4362], ["O", 0.3838, 0.5075, 0.8034], ["O", 0.9705, 0.9323, 0.5143], ["O", 0.3551, 0.157, 0.6169], ["O", 0.2344, 0.5821, 0.9577], ["N", 0.3583, 0.7131, 0.5431], ["O", 0.8711, 0.894, 0.3238], ["O", 0.7073, 0.2665, 0.1546], ["N", 0.6071, 0.3157, 0.5984], ["O", 0.6157, 0.9435, 0.3204], ["N", 0.757, 0.6857, 0.7987], ["O", 0.9717, 0.8215, 0.8018], ["N", 0.2053, 0.8365, 0.1773], ["O", 0.0672, 0.223, 0.95], ["Si", 0.6238, 0.2824, 0.459], ["Si", 0.2706, 0.961, 0.9093], ["N", 0.3772, 0.0091, 0.8289], ["Si", 0.1837, 0.2977, 0.8933], ["Si", 0.6324, 0.4963, 0.0009], ["Si", 0.4379, 0.3327, 0.2868], ["O", 0.9124, 0.5213, 0.4388], ["O", 0.7926, 0.1182, 0.3109], ["O", 0.5312, 0.1301, 0.0132], ["Si", 0.9145, 0.5811, 0.5572], ["Si", 0.8971, 0.0061, 0.6161], ["O", 0.0896, 0.6851, 0.0373], ["O", 0.2868, 0.0257, 0.0395], ["O", 0.0345, 0.4202, 0.0529], ["O", 0.7647, 0.8582, 0.9375], ["O", 0.3667, 0.2746, 0.3979], ["O", 0.5876, 0.7786, 0.1725], ["O", 0.9249, 0.8468, 0.0898], ["O", 0.4396, 0.602, 0.3484], ["O", 0.621, 0.4914, 0.744], ["Al", 0.7889, 0.3404, 0.8536], ["Al", 0.4535, 0.8764, 0.8384], ["O", 0.1809, 0.2497, 0.2399], ["N", 0.1426, 0.8445, 0.6438], ["Si", 0.0712, 0.9123, 0.754], ["N", 0.1454, 0.4266, 0.8322], ["Al", 0.3547, 0.1498, 0.7575], ["O", 0.9508, 0.2169, 0.1442], ["Al", 0.4274, 0.0938, 0.1053], ["Al", 0.7485, 0.3884, 0.6113], ["Si", 0.2589, 0.5367, 0.8319], ["Al", 0.7585, 0.9712, 0.2809], ["N", 0.7698, 0.3258, 0.4637], ["N", 0.2413, 0.6566, 0.3259], ["O", 0.2581, 0.3279, 0.0021], ["O", 0.3964, 0.7805, 0.7304], ["O", 0.6265, 0.4676, 0.1334], ["Al", 0.2493, 0.7229, 0.0479], ["N", 0.0955, 0.8387, 0.3913], ["Si", 0.8417, 0.9346, 0.0257], ["O", 0.9019, 0.0326, 0.9476], ["Si", 0.5216, 0.8638, 0.2453], ["Al", 0.8272, 0.8351, 0.7889], ["Si", 0.3499, 0.5802, 0.2425]]}, "run_times": ["r²SCAN and HSE06 on the channel's crystal in our DFT code (8 atoms): 49 s on 16 vCPUs (AMD EPYC).", "melt, quench and vibrations of the glass with PET-MAD, 6 runs (126 atoms): 1,967 to 2,327 s each on 4 vCPUs (Intel Xeon).", "r²SCAN relaxation of the glass in our DFT code, 6 runs (126 atoms): 115 to 253 s each on 16 vCPUs (AMD EPYC, Intel Xeon).", "levels of the glass in our DFT code, once with HSE06 and twice with dielectric-dependent PBE0, 6 runs (126 atoms): 173 to 290 s each on 16 vCPUs (AMD EPYC, Intel Xeon).", "melt and quench of the insulator on the channel with PET-MAD, 10 runs (250 atoms): 759 to 1,618 s each on 16 vCPUs (AMD EPYC, Intel Xeon).", "r²SCAN relaxation of the stack in our DFT code, 10 runs (250 atoms): 157 to 371 s each on 16 vCPUs (AMD EPYC, Intel Xeon)."]}